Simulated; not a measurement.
{"formula": "ThCoSiC", "space_group": "P4/nmm", "property": "optical response and colour of a metal", "method": {"name": "r²SCAN", "program": "dft", "known_error": "In our tests on 21 metals, its reflectance near 633 nm missed the measured one by 4 percentage points in the median, but by 19 to 28 in copper, TiN and AuAl₂, and in an earlier test by 38 in VN."}, "notes": ["The spectrum is that of independent particles, without local fields or spin–orbit coupling. The free electrons' damping isn't calculated, but taken as 0.1 eV. The transitions between bands are smeared by 0.1 eV, and their lifetimes, which would smooth peaks and dips, are left out.", "A reflectance is a flat surface's at normal incidence, and the colour is that of its mirror reflection in daylight. They and ε are means over polarisations. The film is free-standing and has that mean ε, and the sunlight is AM1.5G. The sphere is far smaller than the wavelength, and a value for a range is a mean over photon energy. The dip is the lowest clear local minimum from 390 to 750 nm, and its place is only rough.", "The lowest plasmon is taken as the first energy at which ε₁ rises through zero with an ε₂ under 2, or under 5 if that zero is sharp. The strongest peak of energy loss can lie far higher. Over 8 eV ε₁ often grazes zero, so the plasmon can be many eV wide, and another zero could have counted. Its energy hasn't been tested against measurement."], "structure": {"origin_choice": 2, "cell": {"a": 3.834, "c": 8.273}, "sites": [["Th", "2c", 0.25, 0.25, 0.3341], ["Co", "2a", 0.75, 0.25, 0], ["Si", "2c", 0.25, 0.25, 0.8579], ["C", "2c", 0.25, 0.25, 0.6324]], "relaxed_in": "r²SCAN", "starting_structure": "a calculated one from the Alexandria database"}, "values": {"unscreened_plasma_energy_of_free_electrons_eV": 3.97, "least_unscreened_plasma_energy_over_polarisations_eV": 3.26, "polarisation_of_plasmon_and_onset": "along c", "lowest_plasmon_eV": 17.25, "interband_onset_eV": null, "reflectance_percent": {"450 nm": 42, "550 nm": 37, "633 nm": 42, "650 nm": 42}, "permittivity_at_633_nm": {"ε1": 4.5, "ε2": 13}, "dip_in_reflectance": {"wavelength_nm": 540, "reflectance_percent": 37}, "interband_ε2": {"0.5 eV": 9.9, "0.75 eV": 16, "1 eV": 14, "1.25 eV": 15, "1.5 eV": 14, "2 eV": 12, "3 eV": 9.6, "5 eV": 7.6}, "colour_CIELAB": {"L*": 69, "a*": 3, "b*": -3, "C*": 4}, "sunlight_absorbed_by_an_opaque_piece_percent": 55, "daylight_through_a_10_nm_film_percent": 37, "width_of_hyperbolic_range_eV": 0.0, "absorption_of_a_small_sphere_in_water_um2_per_um3": {"400 to 700 nm": 15, "700 to 1350 nm": 7.3}, "mean_interband_ε2_from_800_to_2500_nm": 14}, "ground_state": {"method": "r²SCAN", "program": "dft", "energy_above_hull_meV_per_atom": 0, "magnetic_order": "none"}, "notes_on_the_results": {"notes": ["The free electrons' plasma energy is 3.97 eV (3.3 across c and 5.1 along c). The plasmon is given for light polarised along c, where the crystal conducts best. That polarisation's ε₁ first rises through zero at 1.18 eV, but with an ε₂ of 14 that is too damped to count as a plasmon. The lowest zero that is sharp, or has little loss, is the plasmon at 17.25 eV.", "Up to 8 eV, the mean ε₂ of the transitions between bands has local peaks of 16 at 0.8 eV and 13 at 2.6 eV. For light polarised along c, the ε₂ of the transitions between bands is already over 1 at 0.3 eV, the lowest energy that is looked at, so no onset is given. A clear window, in which it stays under 1 just above the plasmon, is looked for only where the plasmon lies under 5 eV.", "At 633 nm, depending on the polarisation, it reflects 40% across c and 44% along c, a contrast of 4 points.", "The absorption of a small sphere of it in water has no strong, clear peak between 0.5 and 5 eV, but rises to 42 μm² per μm³ by 5 eV. The sphere's plasmon needs ε₁ near −3.5 and a small ε₂.", "From 7.03 eV to 7.71 eV, ε₁ is negative for one polarisation and positive for another, and that is the widest of several such stretches. But to count as hyperbolic it has to be larger in size than ε₂ in both, and no such range is 0.05 eV wide. Within that stretch it comes nearest at 7.60 eV, where ε is −0.82 + 7.2i across c and 0.92 + 7.4i along c."]}, "run_times": {"this_property": ["r²SCAN single point with independent-particle optics (8 atoms, 486 k-points, 111 bands, k·p interpolation between the k-points): 43 s on 4 vCPUs (AMD EPYC)."]}}